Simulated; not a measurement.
{"formula": "Tl2FeF5", "space_group": "P4/mmm", "property": "band gap", "method": {"name": "HSE06, without phonons or spin–orbit coupling, but for the values that name the coupling", "program": "dft", "known_error": "In our tests on 44 magnetic insulators of 3d metals, HSE06 missed the measured gap, mostly an edge of absorption, by 0.7 eV on average, and was usually too wide."}, "notes": ["Whether the gap is direct is judged in the zone of the magnetic cell, which is twice as large as the crystal's primitive cell and folds its bands.", "Excitations within a partly filled d shell can absorb light far below this gap.", "That is with the moments along c, and is only an estimate, since a magnet's band edges may be other states in the two methods.", "The remaining notes are on the crystal's structure and ground state.", "r²SCAN+U can choose the wrong magnetic order, or give one to a crystal that really has none."], "caution": "The crystal's structure or ground state is in some doubt; see the notes after the results.", "values": {"band_gap_eV": 4.12, "gap_type": "indirect, but nearly direct", "least_direct_gap_eV": 4.13, "band_gap_with_spin_orbit_eV": 4.08, "sizes_of_the_largest_moments_within_atomic_spheres_μB": {"Fe": 4.08, "F": 0.1}}, "structure": {"cell": {"a": 6.21, "c": 3.944}, "sites": [["Tl", "2e", 0, 0.5, 0.5], ["Fe", "1a", 0, 0, 0], ["F", "1b", 0, 0, 0.5], ["F", "4j", 0.2184, 0.2184, 0]], "relaxed_in": "r²SCAN+U (U = 2.5 eV on Fe)", "starting_structure": "a calculated one from the Alexandria database"}, "ground_state": {"method": "r²SCAN+U", "program": "dft", "energy_above_hull_meV_per_atom": 17, "band_gap_eV": 3.26, "band_gap_with_spin_orbit_eV": 3.22, "magnetic_order": "antiferromagnetic"}, "notes_on_the_results": {"notes": ["The gap with spin–orbit coupling is HSE06's, less the 0.04 eV that the coupling takes from the gap in r²SCAN+U on this structure.", "The remaining notes are on the crystal's structure and ground state.", "Another structure of this formula, one built by analogy with a form of Li₂FeF₅, in space group C2/c, lies 14 meV per atom below the crystal."]}, "run_times": {"this_property": ["HSE06 single point with band energies (16 atoms, 3×3×3 k-mesh, bands at 4 k-points, spin-polarised): 22 s on 16 vCPUs (AMD EPYC)."]}}